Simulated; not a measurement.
{"property": "core-level binding energies and their shifts (XPS)", "surface": "Mo(110), with half a layer of O in threefold hollows (2×1)", "species": "SiMe3(OMe) (methoxytrimethylsilane), after a reaction on the surface. It is split into C3H9Si (bonded to the surface's O) and CH3O (bonded to the surface's Mo). Within the adsorbate 1 Si–O bond opened.", "structure_from": "r²SCAN+rVV10 in our DFT code relaxed it, after a search with a learned potential. That search was for the whole adsorbate and met this product on the way, so other products may lie lower, and the barrier to it wasn't calculated. In that functional it lies at -2.00 eV from the clean slab and the free adsorbate.", "series": ["Core levels of the products of the adsorption of trimethylsilyl compounds, Me3SiX, on Mo(110), with half a layer of O in threefold hollows (2×1), changing the group X", "Core levels of the products of the adsorption of SiMe3(OMe) on metals with adsorbed O, changing the metal, with its usual cover of O", "Core levels of the products of the adsorption of SiMe3(OMe) on the metals, nitrides and oxides that meet in selective deposition, changing the surface"], "slab": "The slab was cut from the bulk crystal, with 4 atomic layers. The lowest 2 are held at the bulk's places. Here its cell has 64 Mo, 9 O, Si, 4 C and 12 H in all, on 1.12 nm², which makes 0.89 of the added species per nm². The pattern of O is borrowed from W(110).", "definition": "A binding energy is the energy that takes one electron out of that atom's core shell, with the other electrons relaxed and the nuclei held, as in the main line of an X-ray photoelectron spectrum (XPS). It counts from the Fermi level. For a shift from a gas, the clean face's work function is added. A shift is this line less the other, so that a positive one is a higher binding energy. Its initial-state part is the change in the depth of the shell's Kohn–Sham level without a hole, and its final-state part is the rest, which is negative where the hole is better screened. Satellites, multiplets and vibrations are left out.", "method": "Plane-wave PAW DFT in VASP 6.6.1, in r²SCAN, RPBE and PBEsol, all on that one structure, with a cutoff of 450 eV, real-space projectors, Gaussian smearing of 0.15 eV, a Γ-centred 3×3 mesh, and the Coulomb kernel cut off across the vacuum. The PAW files are Mo_sv, O, Si_GW, C and H. Each energy is the difference of two self-consistent total energies, with and without the hole (ΔSCF). The hole is spherical and has no spin, and the rest of the core is frozen. The runs have no spin. The electron goes to the Fermi level. Our own classical correction, for a charge and its mirror image with the calculated dipole, takes out the repulsion of the hole's periodic images. Charges are Bader's, from critic2, and count the hole's own. They're only a rough guide to a shift, since a hole makes its atom's basin swell, and the border between two atoms of one element moves easily. So a species' gain of Bader electrons overstates what the hole draws from the slab, most of all where its atom is bonded to the surface. A bond here is a distance within about 0.4 Å of the sum of two covalent radii. For H that is 0.3 Å, so a line's fragment may be named without an H that bridges to the surface.", "scale": "The calculation gives only differences, so each functional is made to match one measured line of each element, which no shift depends on: Si 2p3/2 at 107.1 eV in SiH4 gas (our estimate from the 107.3 eV that Ozaki et al., 2016 give for Si 2p, which we take for the doublet's centre); O 1s at 539.9 eV in H2O gas (as given by Ozaki et al., 2016); C 1s at 290.84 eV in CH4 gas (as given by Wang and Chong, 2025); Mo 3d5/2 at 227.9 eV from the Fermi level in molybdenum (as given by the X-Ray Data Booklet).", "known_errors": "Our lab check was on faces of metals, clean and with atoms or small molecules. r²SCAN missed 19 measured shifts of the substrate's own top atoms by 0.07 eV on average, or 20% of their mean size (RPBE by 0.06 eV and PBEsol by 0.06 eV), and by 0.1 at most, and had the right sign in 15 of the 15 of 0.2 eV or more. It missed 34 binding energies by 0.20 eV on average, or 0.05% (RPBE by 0.26 eV and PBEsol by 0.27 eV), and by 0.7 at most. In a change of those from one species or surface to another it missed by 0.29 eV, or 23% of the changes' mean size. That met our own marks. It had no case like this one, with such a species on this sort of substrate, so these values' errors may be larger. On the molecules by which we chose the PAW files, r²SCAN's shifts differed on average from those of all-electron PySCF, whose whole core relaxes, by 0.18 eV for Si (7%; 6 molecules; 0.11 eV in the final-state part alone), 0.03 eV for O (2%; 8 molecules; 0.05 eV in the final-state part alone), 0.05 eV for C (1%; 10 molecules; 0.03 eV in the final-state part alone) and 0.17 eV for Mo (3%; 4 molecules; 0.04 eV in the final-state part alone). In tests on Al, Cu or Ru, a line moved by 0.02 eV on average and 0.07 at most with the holes twice as far apart, at the same coverage (6 holes, in PBEsol); by 0.01 eV on average and 0.02 at most with a finer k-mesh (6 holes, in PBEsol); by 0.04 eV on average and 0.14 at most with a cutoff of 600 eV and exact projectors (6 holes, in r²SCAN). At the top of a tall species the holes' distance moved one by 0.11 eV. No thicker slab of a metal was tested. No shift of a surface species from a free molecule was checked against measurements, and such a one also has the error of the face's vacuum level. The lines are for this coverage, and include the field of the species in the other cells. In three PBEsol tests outside metals, a quarter of the coverage moved a line by 0.14 to 0.37 eV, or 14 to 27% of the species' change to the vacuum level. A line also depends on its structure: bonds 0.02 Å shorter moved one molecule's Hf 4f by 0.22 eV.", "substrate": {"about": "Its own lines are of a hole in a supercell of 64 atoms of the bulk crystal, at the slab's calculated lattice. The scales' crystals have lattices of their own, so even a pure metal's line can differ a little from the one that sets its scale.", "binding_energy_eV": {"Mo 3d5/2": {"r²SCAN": 227.9, "RPBE": 227.9, "PBEsol": 227.9}}, "clean_face's_work_function_eV": {"r²SCAN": 5.09, "RPBE": 4.9, "PBEsol": 5.16}, "work_function_with_the_species_in_r²SCAN_eV": 3.99}, "lines": [{"line": "Si 2p3/2", "atom": "Si1", "which_is": "Si in C3H9Si, bonded to 3 C, and to O of the surface", "atoms_like_it_with_itself": 1, "bond_lengths_ang": {"C": [1.86, 1.86, 1.87], "surface O": [1.71]}, "height_over_the_clean_face's_outermost_heavy_atom_ang": 2.0, "binding_energy_eV": {"r²SCAN": 101.1, "RPBE": 101.11, "PBEsol": 101.04}, "shifts": [{"from": "free SiMe3(OMe)'s Si bonded to O and 3 C", "eV": {"r²SCAN": -0.13, "RPBE": -0.22, "PBEsol": -0.11}, "initial-state_part_in_r²SCAN_eV": 1.7, "final-state_part_in_r²SCAN_eV": -1.83}], "in_r²SCAN": {"bader_charge_without_and_with_the_hole_e": [2.88, 2.19], "species'_gain_of_bader_electrons_with_the_hole": 0.43, "correction_for_the_hole's_images_already_included_eV": -0.12}}, {"line": "O 1s", "atom": "O2", "which_is": "O in CH3O, bonded to C, and to 3 Mo of the surface", "atoms_like_it_with_itself": 1, "bond_lengths_ang": {"C": [1.44], "surface Mo": [2.11, 2.2, 2.22]}, "height_over_the_clean_face's_outermost_heavy_atom_ang": 0.3, "binding_energy_eV": {"r²SCAN": 532.08, "RPBE": 532.11, "PBEsol": 532.31}, "shifts": [{"from": "free SiMe3(OMe)'s O bonded to C and Si", "eV": {"r²SCAN": -0.41, "RPBE": -0.49, "PBEsol": -0.22}, "initial-state_part_in_r²SCAN_eV": 3.05, "final-state_part_in_r²SCAN_eV": -3.46}], "in_r²SCAN": {"bader_charge_without_and_with_the_hole_e": [-1.17, -0.76], "species'_gain_of_bader_electrons_with_the_hole": 0.48, "correction_for_the_hole's_images_already_included_eV": -0.01}}, {"line": "C 1s", "atom": "C3", "which_is": "C in CH3O, bonded to 3 H and O", "atoms_like_it_with_itself": 1, "bond_lengths_ang": {"H": [1.09, 1.09, 1.09], "O": [1.44]}, "height_over_the_clean_face's_outermost_heavy_atom_ang": 1.7, "binding_energy_eV": {"r²SCAN": 286.18, "RPBE": 286.14, "PBEsol": 286.1}, "shifts": [{"from": "free SiMe3(OMe)'s C bonded to 3 H and O", "eV": {"r²SCAN": -0.86, "RPBE": -0.98, "PBEsol": -0.82}, "initial-state_part_in_r²SCAN_eV": 1.52, "final-state_part_in_r²SCAN_eV": -2.38}], "in_r²SCAN": {"bader_charge_without_and_with_the_hole_e": [0.44, -0.65], "species'_gain_of_bader_electrons_with_the_hole": 0.43, "correction_for_the_hole's_images_already_included_eV": -0.05}}, {"line": "C 1s", "atom": "C4", "which_is": "C in C3H9Si, bonded to 3 H and Si", "atoms_like_it_with_itself": 3, "bond_lengths_ang": {"H": [1.09, 1.09, 1.1], "Si": [1.86]}, "height_over_the_clean_face's_outermost_heavy_atom_ang": 2.3, "binding_energy_eV": {"r²SCAN": 284.14, "RPBE": 284.23, "PBEsol": 284.14}, "shifts": [{"from": "free SiMe3(OMe)'s C bonded to 3 H and Si", "eV": {"r²SCAN": -0.57, "RPBE": -0.65, "PBEsol": -0.57}, "initial-state_part_in_r²SCAN_eV": 1.23, "final-state_part_in_r²SCAN_eV": -1.8}], "in_r²SCAN": {"bader_charge_without_and_with_the_hole_e": [-0.78, -1.42], "species'_gain_of_bader_electrons_with_the_hole": 0.26, "range_of_the_like_atoms'_initial-state_shifts_from_this_one_eV": [-0.03, 0.09], "correction_for_the_hole's_images_already_included_eV": -0.14}}, {"line": "Mo 3d5/2", "atom": "Mo5", "which_is": "surface Mo bonded to 2 O and 10 Mo, and to O of the species", "atoms_like_it_with_itself": 1, "bond_lengths_ang": {"O": [2.03, 2.25], "Mo": "2.68 to 3.18", "species O": [2.22]}, "height_over_the_clean_face's_outermost_heavy_atom_ang": -1.1, "binding_energy_eV": {"r²SCAN": 228.35, "RPBE": 228.31, "PBEsol": 228.32}, "shifts": [{"from": "the substrate's own line", "eV": {"r²SCAN": 0.46, "RPBE": 0.41, "PBEsol": 0.42}, "initial-state_part_in_r²SCAN_eV": 0.61, "final-state_part_in_r²SCAN_eV": -0.15}], "in_r²SCAN": {"bader_charge_without_and_with_the_hole_e": [0.69, 0.25], "correction_for_the_hole's_images_already_included_eV": 0.0}}, {"line": "O 1s", "atom": "O6", "which_is": "surface O bonded to 3 Mo, and to Si of the species", "atoms_like_it_with_itself": 1, "bond_lengths_ang": {"Mo": [2.14, 2.22, 2.25], "species Si": [1.71]}, "height_over_the_clean_face's_outermost_heavy_atom_ang": 0.3, "binding_energy_eV": {"r²SCAN": 531.44, "RPBE": 531.45, "PBEsol": 531.64}, "in_r²SCAN": {"bader_charge_without_and_with_the_hole_e": [-1.43, -0.91], "correction_for_the_hole's_images_already_included_eV": -0.02}}, {"line": "Mo 3d5/2", "atom": "Mo7", "which_is": "surface Mo bonded to O and 10 Mo, and to O of the species", "atoms_like_it_with_itself": 2, "bond_lengths_ang": {"O": [2.08], "Mo": "2.60 to 3.24", "species O": [2.2]}, "height_over_the_clean_face's_outermost_heavy_atom_ang": -1.1, "binding_energy_eV": {"r²SCAN": 228.16, "RPBE": 228.11, "PBEsol": 228.11}, "shifts": [{"from": "the substrate's own line", "eV": {"r²SCAN": 0.26, "RPBE": 0.21, "PBEsol": 0.21}, "initial-state_part_in_r²SCAN_eV": 0.39, "final-state_part_in_r²SCAN_eV": -0.13}], "in_r²SCAN": {"bader_charge_without_and_with_the_hole_e": [0.56, 0.11], "correction_for_the_hole's_images_already_included_eV": 0.0}}], "agreement_of_the_functionals": {"shifts_whose_sign_they_agree_on": 6, "shifts_whose_sign_they_disagree_on": 0, "their_mean_span": "0.12 eV, or 26% of the shifts' mean size"}, "clean_face's_top_atoms'_binding_energies_in_r²SCAN_eV": ["O bonded to 3 Mo, 0.0 Å deep: 530.12", "Mo bonded to 2 O and 10 Mo, 1.1 Å deep: 228.29", "Mo bonded to O and 10 Mo, 1.2 Å deep: 228.05", "Mo bonded to 14 Mo, 3.4 Å deep: 228.01"], "structure": {"about": "In Å, with z along the outward normal. The atoms with lines are numbered, and the rest of the species and the slab's nearest atoms follow.", "cell_ang": [[10.891, 0.0, 0.0], [-3.63, 10.268, 0.0], [0.0, 0.0, 22.0]], "atoms": ["Si1 0.00 0.00 0.00", "O2 2.09 3.04 -1.70", "C3 2.28 3.23 -0.29", "C4 -1.16 -1.42 0.30", "Mo5 0.63 2.02 -3.03", "O6 0.15 0.30 -1.67", "Mo7 2.28 4.71 -3.12", "H -1.29 -1.52 1.39", "H -0.78 -2.37 -0.08", "H -2.16 -1.25 -0.12", "C 1.70 -0.40 0.65", "H 2.50 0.14 0.13", "H 1.78 -0.17 1.72", "H 1.90 -1.47 0.52", "C -0.76 1.51 0.78", "H -0.85 1.34 1.85", "H -1.77 1.66 0.39", "H -0.21 2.43 0.61", "H 2.26 2.26 0.22", "H 1.46 3.86 0.08", "H 3.24 3.72 -0.13", "O -0.78 3.00 -1.94", "O 3.79 5.51 -1.94", "Mo 3.30 2.04 -3.10", "Mo 1.54 -0.55 -3.07", "Mo -1.30 -0.40 -3.19", "O 4.75 2.92 -1.94", "Mo -0.32 4.61 -3.12", "Mo 1.45 7.19 -3.14", "O 8.29 8.08 -1.96", "Mo 1.54 3.33 -5.32", "Mo 3.36 5.90 -5.30", "Mo -0.28 0.75 -5.31", "Mo -2.16 2.13 -3.16", "Mo 5.18 4.55 -3.09", "Mo 0.62 5.90 -5.36", "O 2.83 8.07 -1.98", "Mo 4.28 7.11 -3.09", "Mo 6.87 7.25 -3.16", "Mo -1.18 3.32 -5.30", "Mo 2.42 0.76 -5.33", "Mo 4.25 3.33 -5.27", "Mo -3.86 -0.58 -3.09"]}, "run_times": ["the ground state of a slab in VASP, in PBEsol and then RPBE and then r²SCAN (90 atoms): 4,636 s on 16 vCPUs (AMD EPYC).", "a core hole of a slab in VASP, in PBEsol and then RPBE and then r²SCAN, 7 runs (90 atoms): 2,289 to 5,616 s each on 16 vCPUs (AMD EPYC, Intel Xeon)."]}